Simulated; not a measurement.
{"formula": "Rb2ZnCl4", "space_group": "Pnma", "property": "large polarons", "method": {"name": "r²SCAN+rVV10, by Fröhlich's model and Feynman's solution of it, from the band masses, the Born charges and the vibrations at Γ, with the response to a field in r²SCAN", "program": "dft", "known_error": "In our tests on six simple semiconductors and halides, the electrons' coupling lay within 20% of the value that follows from measurements in five (listed by Devreese, arXiv:cond-mat/0004497) and was half of it in CuCl (whose measured phonon we took from memory), and holes, edges of d or f bands and compounds of Pb, Bi or Po weren't tested."}, "notes": ["Masses are in electron masses, at the polar phonons' energy from each band edge, and α is the Fröhlich coupling. The model leaves out short-range forces, which can trap a carrier whatever its α.", "The remaining notes are on the crystal's structure and ground state.", "The gap of a halide in r²SCAN+rVV10 is typically 25 to 35% too narrow, by our tests."], "caution": "Some of these results are doubtful; see the notes after them.", "structure": {"cell": {"a": 9.23, "b": 7.092, "c": 12.513}, "sites": [["Rb", "4c", 0.0201, 0.25, 0.1743], ["Rb", "4c", 0.3726, 0.25, 0.9128], ["Zn", "4c", 0.2737, 0.25, 0.5763], ["Cl", "4c", 0.0161, 0.25, 0.9088], ["Cl", "4c", 0.1853, 0.25, 0.4074], ["Cl", "8d", 0.1757, 0.506, 0.6541]], "relaxed_in": "r²SCAN+rVV10", "starting_structure": "a calculated one from the Materials Project"}, "values": {"electron_frohlich_coupling": null, "electron_polaron_binding_meV": null, "electron_polaron_mass_m_e": null, "hole_frohlich_coupling": null, "hole_polaron_binding_meV": null, "hole_polaron_mass_m_e": null, "mean_longitudinal_polar_phonon_meV": null}, "ground_state": {"method": "r²SCAN+rVV10", "program": "dft", "energy_above_hull_meV_per_atom": 0, "magnetic_order": "none"}, "notes_on_the_results": {"notes": ["A polar vibration is so soft that the coupling depends on small errors in the forces. The lowest polar one lies at 25 cm⁻¹, and its kinetic energy is 89% Cl. Adding (2.5 meV)² to the square of each vibration's energy changes the coupling by more than our limit of 8%.", "ε∞ is 2.55 and ε₀ is 8.36, and 1/ε∞ − 1/ε₀, as a mean over directions, is 0.267. The longitudinal polar modes that screen most lie between 5 and 40 meV. One mean stands for them only roughly. Of all this, only ε∞ counts as a value.", "Electrons, at Γ: the conductivity mass is 0.43, and α uses ⟨√m⟩² = 0.43. Summed over the polar modes, α is 5.67, and with a mean phonon of 15 meV the length √(ħ/2mω) is 24.7 Å. The polaron is bound by 91.7 meV, and its mass is 2.4. The polaron's binding and mass are unsure, since so strongly coupled a carrier may well trap itself and hop, which a large polaron's model doesn't describe. None of these numbers for the electrons counts as a value, since they rest on that soft vibration.", "Holes, at Γ: the conductivity mass is 1.1, and α uses ⟨√m⟩² = 2.0. Summed over the polar modes, α is 11.77, and with a mean phonon of 15 meV the length √(ħ/2mω) is 11.2 Å. The polaron is bound by 264 meV, and its mass is 2000. With the band's anisotropy, the coupling is taken to add to the polaron's mass as α = 17.89 would in a round band. By direction and band, the masses run from about 0.47 to 6.7 or more, so one mass stands for them only roughly. The polaron's binding and mass are unsure, since so strongly coupled a carrier may well trap itself and hop, which a large polaron's model doesn't describe. None of these numbers for the holes counts as a value, since they rest on that soft vibration.", "The lowest vibration at Γ, at 9 cm⁻¹, is too near zero to tell whether the crystal would distort."]}, "run_times": {"this_property": ["r²SCAN+rVV10 finite-difference Γ-point phonons with their ground state (28 atoms, 12 k-points): 2.4 min on 16 vCPUs (AMD EPYC).", "r²SCAN DFPT permittivity and Born charges with their ground state (28 atoms, 12 k-points, further k-points of its own for the field's response): 52 s on 16 vCPUs (AMD EPYC).", "r²SCAN+rVV10 single point with band energies (28 atoms, 12 k-points, bands at 56 k-points): 34 s on 16 vCPUs (Intel Xeon).", "Together these used 61 vCPU-minutes."]}}